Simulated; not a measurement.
{"formula": "MgHf2O5", "space_group": "Cmcm", "property": "point defect", "of": {"defect": "Mg vacancy"}, "method": {"name": "r²SCAN supercell at one k-point, searched from several starting structures in PBEsol, corrected for its size, and set against HSE06's band edges", "program": "VASP 6.6.1, with our DFT code for the band edges and the permittivity, and pydefect 0.10.1 for the correction", "known_error": "This sort of defect wasn't checked systematically, but donors' levels deeper than 0.1 eV were 0.4 eV from measured ones on average, and anion vacancies' 0.6 eV, and localised holes were up to 0.8 eV too deep; formation energies were 0.5 eV off for Schottky and Frenkel pairs, nearly all in halides, and a like calculation of neutral oxygen vacancies was 0.8 eV off."}, "notes": ["Charges from +4 to −2 were calculated, in a supercell of 80 atoms whose images lie 10.3 Å apart. There, at one mean-value k-point, away from Γ, VASP relaxed 47 defect structures with PBEsol, and then, with r²SCAN, the best at each charge that the defect held. A relaxation stops, often at its first step in the second functional, once it is predicted to gain under 4 meV more in the first or 8 meV in the second, and that gain is counted. One that runs out of steps may have up to 50 meV left. The size correction (after Kumagai and Oba) uses a static permittivity of 11.0 to 13.0 by axis.", "At a charge of 0 or above, the vacancy's holes can bond the anions around it in many ways. So further starting structures brought those anions together, or moved one towards the empty site. The most promising new structures, if any, were also relaxed in r²SCAN, and count where it finds them clearly lower. A still lower one isn't ruled out.", "The remaining notes are on the crystal's structure and ground state.", "The gap in r²SCAN is typically 20 to 30% too narrow, by our tests."], "caution": "Some of these results are doubtful; see the notes after them.", "values": {"host_band_gap_eV": 6.45, "stable_charges": null, "transition_levels": [{"charges": "+3/+2", "above_valence_band_eV": null, "below_conduction_band_eV": null}, {"charges": "+2/+1", "above_valence_band_eV": null, "below_conduction_band_eV": null}, {"charges": "+1/0", "above_valence_band_eV": null, "below_conduction_band_eV": null}, {"charges": "0/-1", "above_valence_band_eV": null, "below_conduction_band_eV": null}, {"charges": "-1/-2", "above_valence_band_eV": 2.25, "below_conduction_band_eV": 4.2, "kind": "hole localised at the defect"}], "formation_energy_with_fermi_level_at_valence_band_top_eV": {"+3": 1.69, "+2": null, "+1": 2.87, "0": null, "-1": 5.44, "-2": 7.69}, "formation_energy_with_fermi_level_in_mid_gap_eV": 1.24, "growth_for_these_energies": {"favours_the_defect": "most", "chemical_potentials_from_elements_at_0_K_eV": {"Mg": -4.85}, "in_equilibrium_with": ["the phases into which the crystal would decompose, in its place", "O₂ gas at 1000 K and 1 bar", "solid MgO from the Materials Project"]}, "opposite_growth": {"chemical_potentials_from_elements_at_0_K_eV": {"Mg": -0.28}, "in_equilibrium_with": ["the phases into which the crystal would decompose, in its place", "solid HfO₂ from the Materials Project", "solid MgO from the Materials Project", "solid Hf₆O (structure by analogy)"], "adds_to_formation_energy_eV": 4.57}, "unpaired_electrons": {"+3": 1, "+2": 0, "+1": 1, "0": 0, "-1": 1, "-2": 0}, "capture_of_a_carrier": {"charge_before": -1, "captures": "electron", "zero_phonon_line_eV": 4.2, "relaxation_energy_eV": 1.64, "mean_phonon_energy_meV": 53, "huang_rhys_factor": 31.0, "classical_barrier_to_nonradiative_capture_eV": 0.99, "emission_peak_if_radiative_eV": 2.56, "emission_width_at_300_K_eV": 0.79}}, "structure": {"cell": {"a": 3.953, "b": 10.297, "c": 10.407}, "sites": [["Mg", "4c", 0, 0.1854, 0.25], ["Hf", "8f", 0, 0.1369, 0.5684], ["O", "4c", 0, 0.7717, 0.25], ["O", "8f", 0, 0.0491, 0.1136], ["O", "8f", 0, 0.3063, 0.0672]], "relaxed_in": "r²SCAN", "starting_structure": "a guess, made by putting other elements into another crystal's structure, and relaxing or resizing it with learned potentials"}, "ground_state": {"method": "r²SCAN", "program": "our DFT code", "energy_above_hull_meV_per_atom": 42, "magnetic_order": "none"}, "notes_on_the_results": {"notes": ["Aligned by the mean electrostatic potential, HSE06's valence-band top lies 0.73 eV below r²SCAN's, and its conduction-band bottom 0.25 eV above r²SCAN's, whose gap is 5.47 eV with the supercell's settings. These values leave out spin–orbit coupling, which hardly changes the ground state's gap. Unless it is said below, a deep level stays put while those edges move, so its depth changes by that edge's shift.", "The charges' crossing (+1/−2) lies 1.61 eV above the valence-band top. At the level (−1/−2) the hole is localised on a pair of O that were 2.53 Å apart. Its energy is taken from the orbital that it empties, in the distorted cell with that orbital filled, since r²SCAN would spread it out, and moves with the valence-band top from r²SCAN to HSE06.", "At a charge of −2, its 6 nearest O (at first 2.00 to 2.27 Å away) move by 0.1 to 0.3 Å outwards. At a charge of +1, with one unpaired electron and 96% of the atoms' spin on two O, its 6 nearest O (at first 2.00 to 2.27 Å away) move by up to 0.3 Å outwards and 0.3 Å inwards, and two O have formed a bond of 1.36 Å. At a charge of +3, with one unpaired electron and 87% of the atoms' spin on three O, one O atom nearby moves 2.5 Å, into the empty site, and then has 2 O at 1.38 Å. At a charge of −1 the defect has the localised hole. It is shared by two O, which close from 2.53 to 2.26 Å and hold 58% and 27% of its orbital.", "At a charge of 0 it or the atoms near it can rearrange, but the best such structure that was found misses being stable by 0.40 eV where it comes nearest: one O atom nearby moves 1.1 Å, and then has 1 O at 1.49 Å.", "These energies put the crystal 42 meV per atom above its competing phases of other formulas, so it is taken as level with them, which narrows the chemical potentials' range or fixes them.", "At a charge of −1 the defect can capture an electron from the conduction-band bottom, which frees 4.20 eV. The atoms then move, by 3.7 amu^½ Å in mass-weighted distance, and give 1.64 eV to phonons, so the emission peaks at 2.56 eV. Of that relaxation, 0.37 eV is the correction for the cell's size, mostly for the ions' polarisation beyond it. The motion and its forces are only those within the cell. By the forces that set off that motion, the phonons' mean energy is 53 meV, and so the Huang–Rhys factor is 31. That makes the band 0.69 eV wide at half its height in the cold, and 0.79 eV at 300 K. The two states' parabolas cross 0.99 eV up, which is the classical barrier to capture without light. Any error in HSE06's gap passes into these energies. Stiff modes rule the phonons' mean energy, so the Huang–Rhys factor is a lower bound. The electron is taken from its band's edge, though by this method it first traps itself in this crystal, by 0.32 eV, which would lower the zero-phonon line by as much. In our tests in GaN, this method's emission peaks were 0.15 to 0.9 eV too low.", "The closed shell at a charge of +2 came out unstable beside a stable open one, from whose structure it wasn't started. So a lower form or spin of it may have been missed, and its energy and levels aren't settled. The closed shell at a charge of 0 came out unstable beside a stable open one, from whose structure it wasn't started. So a lower form or spin of it may have been missed, and its energy and levels aren't settled. With the Fermi level at the valence-band top, Hf on Mg's site and a distant vacancy of Hf together cost 1.3 eV less, so there this vacancy may turn into such a pair. By this method a hole also traps itself in the perfect crystal, by 0.79 eV, so no more than the rest of its depth binds it to the defect.", "These numbers aren't settled, and are only for information. The charges that came out stable are +3, +1, −1 and −2. With the Fermi level at the valence-band top, the formation energy came out at 2.50 eV at a charge of +2 and 4.56 eV at 0. Counted from the valence-band top, the runs put the level (+3/+1) at 0.59 eV and the level (+1/−1) at 1.28 eV.", "O₂ is taken as no richer than at 1000 K and 1 bar, and all else is at 0 K. With the Fermi level less than 2.61 eV below the conduction-band bottom its energy is below zero, so it would form until it had pushed the Fermi level back.", "Its structure at a charge of +2 isn't described here, and may differ by bonds that are broken or made. Only the nearest neighbours are listed, so longer bonds may be left out. HSE06 often makes so wide a gap too narrow, by a few tenths of an eV or, in the widest, by over 2 eV, so levels may lie further from one edge or both than is given, and one just inside the true gap may be missed. The edges' error also passes into the formation energies of charged states, and of those with a shallow or localised carrier."]}, "run_times": {"this_property": ["Our DFT code, r²SCAN single point (16 atoms, 48 k-points): 11 s on 4 vCPUs (AMD EPYC).", "Our DFT code, HSE06 single point with band energies (16 atoms, 24 k-points, bands at 2 k-points): 48 s on 16 vCPUs (AMD EPYC).", "Our DFT code, r²SCAN single point with band energies (16 atoms, 96 k-points, bands at 4 k-points): 11 s on 4 vCPUs (AMD EPYC).", "Our DFT code, r²SCAN DFPT Γ-point phonons, permittivity and Born charges with their ground state (16 atoms, 48 k-points, further k-points of its own for the field's response): 34 s on 16 vCPUs (AMD EPYC).", "pydefect, finite-size charge corrections, 52 runs: 2 to 4 s each on 4 vCPUs (AMD EPYC), summing to 2.4 min.", "Its runs, timed or not, include those on the perfect crystal, and any on an element, but not those behind its hull of competing phases."]}}